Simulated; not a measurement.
{"material": "amorphous SiO₂/largely crystalline HfO₂ with an oxide layer of 75% Ba and 25% Mg", "family": "dipole layers between amorphous silica and largely crystalline hafnia", "design": {"dopant": "Ba", "codopant": "Mg", "share": 25}, "added_cations_1e14_per_cm2": {"Ba": 5.44, "Mg": 1.81}, "method": "Learned potentials made this structure. NEP89 quenched the two films, and PET-MAD relaxed them, and then, with every mass set to 25 u, melted the middle of the stack at 5000 K, held it at 3200 K for 4.5 ps, cooled it to 1400 K in 9 ps and then to 100 K, and relaxed it. r²SCAN at 500 eV (PAW, Γ point, dipole correction) then relaxed it for up to 12 steps, towards 0.12 eV/Å. Atoms tagged 0 stayed where the potentials put them, and those tagged 2 moved as one body. The undoped stacks' and crystalline oxides' values were calculated beforehand in the DFT code, with the same PAW files. A threshold shift is the vacuum step of a blank, which is the same stack with a layer of HfO₂, less this stack's.", "check_against_measurements": "This method missed its check: for six elements, differences between mean shifts were 0.32 V off, where 0.25 was allowed and predicting no change gives 0.44. That supports a large change's direction, and not its size. The other quantities are unchecked. No measured shift was compared for Ba.", "limits": "There is no silicon channel, gate metal or fixed charge, and the layer was put at the interface by hand. The potentials have no explicit long-range electrostatics. PET-MAD's energies favour large dipoles more than r²SCAN's do, so it probably exaggerates differences between layers. The slab's free faces can set its gap. The melt's height is fixed by an assumed volume for each oxide, which the added thickness mostly repeats.", "note": "This is one small glass. Its step scatters from glass to glass by 0.6 to 1.2 V, depending on the layer, so only the mean of many is a prediction. A state's shares are as the DFT code divides it among the atoms, and another division would give other shares.", "zero_of_the_shifts": "The blank only adds HfO₂ to HfO₂, which should shift nothing, yet its vacuum step lies 0.26 ± 0.05 V from that of the stack with no layer, for an unknown cause. So the zero of these shifts is unsure by about that much, and those from the blank were mostly more negative than the measured ones.", "threshold_shift_of_all_cells_V": {"mean": -1.314, "standard_error": 0.082, "cells": 126, "mean_from_the_stack_with_no_layer": -1.048}, "r2SCAN": {"vacuum_step_hafnia_less_silica_eV": -1.096, "slab_gap_eV": 4.166, "highest_filled_state_shares": {"O": 0.92, "Si": 0.0, "Hf": 0.02, "Ba": 0.05, "Mg": 0.0}, "lowest_empty_state_shares": {"O": 0.4, "Si": 0.0, "Hf": 0.6, "Ba": 0.0, "Mg": 0.0}, "threshold_shift_V": -0.194, "largest_force_left_eV_per_angstrom": 0.089, "dopants": {"Ba": {"effective_coordination_number": 5.34, "oxygen_bond_angstrom": 2.698, "share_of_its_oxygens_on_Si": 0.64, "share_of_its_oxygens_on_Hf": 0.41}, "Mg": {"effective_coordination_number": 4.06, "oxygen_bond_angstrom": 1.981, "share_of_its_oxygens_on_Si": 0.67, "share_of_its_oxygens_on_Hf": 0.33}}, "Si_O_Si_bridges": 43, "oxygens_on_one_Si": 11, "O_O_bonds": 0}, "structure_from_the_learned_potentials": {"cell_angstrom": [10.5, 10.5, 29.0], "elements": "O Si O Si O O O Si Si Si Si O O O O O O O Si O O O O O O O O Si Si O O O Si Si Si Si O O O O O Si O Si Si O O Si O O O Si Si Si O O Si O O O O O O O O O O Si Si O O Si O O O Hf Hf O O O O Hf Hf O O Hf O O O Hf Hf O Hf O O O O O O Hf Hf Hf O Hf Hf O O O O O O O O O Hf Hf Hf O O O O Hf Hf O O O Hf O O Hf O Hf Hf O Hf O O O O Hf O O O O O O O Ba O O O Ba Ba O Ba Mg Ba Ba Mg O", "tags": "0001110010001000011100110010001011000011000011100001111111001111101111101221112211222212211111211122221112111111111222212222221111212121221222221111111111111111", "positions_angstrom": [[5.39, 8.342, 5.765], [2.246, 3.444, 5.849], [2.34, 6.485, 7.833], [1.473, 7.798, 11.822], [9.02, 5.133, 10.593], [7.198, 10.379, 10.6], [1.194, 2.421, 5.131], [0.856, 8.887, 6.347], [7.77, 3.711, 9.874], [4.861, 2.137, 6.463], [2.404, 6.354, 6.204], [0.125, 1.775, 7.456], [10.429, 7.477, 11.739], [1.341, 10.381, 5.91], [5.27, 7.155, 8.081], [6.27, 3.005, 6.475], [5.158, 4.375, 8.324], [4.443, 2.837, 10.548], [1.222, 2.398, 13.355], [7.246, 8.311, 12.365], [3.773, 2.955, 5.556], [7.704, 4.504, 8.359], [9.72, 0.319, 15.881], [4.022, 4.962, 11.834], [3.962, 6.274, 5.835], [1.108, 8.76, 7.945], [2.194, 7.898, 10.268], [6.443, 4.4, 7.328], [5.823, 9.786, 6.379], [7.312, 9.922, 5.79], [9.668, 0.007, 10.282], [1.628, 7.661, 5.609], [7.455, 7.718, 13.989], [5.185, 3.794, 11.721], [0.986, 2.712, 8.436], [5.941, 8.342, 8.936], [6.418, 5.698, 6.336], [5.719, 9.681, 8.007], [1.897, 9.154, 12.51], [2.201, 6.566, 12.725], [4.353, 1.982, 8.015], [0.433, 1.247, 5.953], [5.031, 0.62, 5.905], [8.786, 10.09, 6.342], [10.146, 1.545, 10.649], [5.341, 8.582, 10.432], [5.328, 10.257, 12.54], [1.553, 7.498, 8.846], [9.752, 8.802, 6.08], [9.444, 0.815, 5.491], [1.853, 4.984, 5.514], [2.415, 5.089, 12.064], [0.034, 5.249, 9.943], [6.268, 9.428, 11.59], [0.194, 1.818, 12.146], [1.842, 3.939, 13.049], [8.436, 9.878, 16.009], [6.69, 2.487, 9.313], [0.121, 3.906, 9.084], [8.699, 10.322, 7.958], [7.626, 8.354, 9.217], [6.654, 4.286, 11.061], [6.138, 7.496, 14.817], [0.176, 6.635, 9.123], [1.096, 1.754, 9.772], [2.088, 3.343, 7.448], [1.438, 5.078, 10.78], [8.319, 9.909, 9.492], [5.154, 2.907, 9.086], [8.896, 2.566, 10.395], [8.506, 9.078, 17.477], [5.295, 6.881, 6.479], [5.735, 0.548, 20.122], [7.713, 0.543, 23.865], [7.384, 9.293, 22.051], [5.08, 5.751, 19.74], [7.084, 0.642, 18.246], [3.002, 2.014, 19.054], [10.153, 0.548, 23.814], [4.856, 9.299, 21.855], [8.803, 4.115, 19.574], [2.022, 3.863, 18.395], [1.022, 4.043, 22.34], [2.462, 4.042, 23.867], [4.903, 7.548, 23.813], [8.858, 5.793, 23.44], [8.783, 7.66, 19.892], [7.712, 4.043, 23.869], [2.135, 2.293, 22.052], [9.761, 2.312, 19.663], [7.457, 7.565, 18.419], [5.804, 2.148, 18.06], [7.793, 4.197, 17.5], [6.085, 9.22, 18.256], [2.463, 0.542, 23.866], [0.672, 9.317, 18.119], [6.555, 4.05, 15.99], [0.681, 0.567, 20.181], [7.385, 2.294, 22.053], [3.607, 5.792, 23.441], [3.608, 9.291, 23.44], [6.272, 4.044, 22.341], [1.062, 5.78, 18.342], [9.983, 5.797, 19.654], [9.962, 9.367, 19.747], [2.135, 9.293, 22.052], [3.737, 4.357, 19.311], [6.15, 7.532, 20.227], [8.782, 6.087, 17.91], [0.747, 3.971, 20.189], [0.587, 2.287, 18.047], [6.078, 4.015, 20.264], [6.213, 5.921, 18.087], [2.46, 1.392, 13.447], [4.816, 2.476, 19.716], [1.021, 0.543, 22.341], [8.858, 2.294, 23.442], [10.153, 4.048, 23.81], [10.107, 2.3, 21.856], [0.804, 7.616, 20.187], [7.713, 7.543, 23.866], [1.022, 7.543, 22.338], [8.858, 9.293, 23.441], [2.462, 7.542, 23.864], [10.106, 9.302, 21.854], [10.106, 5.802, 21.855], [4.804, 9.119, 19.747], [8.461, 2.193, 17.938], [8.443, 8.816, 14.762], [2.008, 7.706, 18.343], [2.135, 5.792, 22.052], [1.898, 0.555, 18.196], [6.272, 7.543, 22.34], [8.611, 0.424, 19.698], [6.272, 0.542, 22.34], [2.537, 4.178, 16.581], [7.385, 5.792, 22.054], [10.154, 7.548, 23.811], [3.775, 7.236, 19.251], [3.608, 2.292, 23.442], [4.857, 2.299, 21.858], [4.902, 4.047, 23.813], [4.903, 0.545, 23.812], [4.856, 5.802, 21.856], [8.316, 6.39, 13.59], [0.263, 2.668, 14.596], [7.099, 0.305, 16.197], [4.722, 1.329, 14.926], [2.613, 0.563, 16.442], [9.258, 4.05, 16.234], [2.232, 7.477, 16.444], [3.186, 0.248, 11.134], [1.275, 9.582, 14.896], [3.088, 9.609, 18.966], [7.99, 3.802, 13.887], [9.98, 2.2, 16.332], [4.65, 5.716, 15.716], [0.688, 5.479, 15.401], [8.67, 6.825, 11.679], [5.481, 3.166, 13.142]]}, "structure_after_r2SCAN": {"cell_angstrom": [10.5, 10.5, 29.0], "elements": "O Si O Si O O O Si Si Si Si O O O O O O O Si O O O O O O O O Si Si O O O Si Si Si Si O O O O O Si O Si Si O O Si O O O Si Si Si O O Si O O O O O O O O O O Si Si O O Si O O O Hf Hf O O O O Hf Hf O O Hf O O O Hf Hf O Hf O O O O O O Hf Hf Hf O Hf Hf O O O O O O O O O Hf Hf Hf O O O O Hf Hf O O O Hf O O Hf O Hf Hf O Hf O O O O Hf O O O O O O O Ba O O O Ba Ba O Ba Mg Ba Ba Mg O", "tags": "0001110010001000011100110010001011000011000011100001111111001111101111101221112211222212211111211122221112111111111222212222221111212121221222221111111111111111", "positions_angstrom": [[5.39, 8.342, 5.765], [2.246, 3.444, 5.849], [2.34, 6.485, 7.833], [1.409, 7.829, 11.769], [8.979, 5.13, 10.544], [7.195, 10.357, 10.606], [1.194, 2.421, 5.131], [0.856, 8.887, 6.347], [7.755, 3.729, 9.871], [4.861, 2.137, 6.463], [2.404, 6.354, 6.204], [0.125, 1.775, 7.456], [10.373, 7.469, 11.658], [1.341, 10.381, 5.91], [5.27, 7.155, 8.081], [6.27, 3.005, 6.475], [5.158, 4.375, 8.324], [4.376, 2.908, 10.513], [1.182, 2.463, 13.287], [7.181, 8.269, 12.359], [3.773, 2.955, 5.556], [7.704, 4.504, 8.359], [9.582, 0.368, 15.682], [3.983, 5.108, 11.711], [3.962, 6.274, 5.835], [1.108, 8.76, 7.945], [2.193, 7.876, 10.259], [6.443, 4.4, 7.328], [5.823, 9.786, 6.379], [7.312, 9.922, 5.79], [9.656, 0.006, 10.273], [1.628, 7.661, 5.609], [7.44, 7.639, 13.959], [5.104, 3.9, 11.651], [0.986, 2.712, 8.436], [5.941, 8.342, 8.936], [6.418, 5.698, 6.336], [5.719, 9.681, 8.007], [1.798, 9.213, 12.405], [2.13, 6.613, 12.704], [4.353, 1.982, 8.015], [0.433, 1.247, 5.953], [5.031, 0.62, 5.905], [8.786, 10.09, 6.342], [10.127, 1.548, 10.616], [5.329, 8.568, 10.422], [5.302, 10.268, 12.509], [1.553, 7.498, 8.846], [9.752, 8.802, 6.08], [9.444, 0.815, 5.491], [1.853, 4.984, 5.514], [2.381, 5.161, 12.0], [-0.004, 5.272, 9.899], [6.238, 9.416, 11.585], [0.163, 1.848, 12.1], [1.862, 3.971, 12.957], [8.331, 9.899, 15.843], [6.661, 2.496, 9.343], [0.121, 3.906, 9.084], [8.699, 10.322, 7.958], [7.627, 8.348, 9.212], [6.613, 4.334, 11.035], [6.178, 7.388, 14.864], [0.15, 6.647, 9.066], [1.09, 1.746, 9.756], [2.088, 3.343, 7.448], [1.397, 5.14, 10.735], [8.313, 9.902, 9.491], [5.135, 2.917, 9.081], [8.871, 2.567, 10.371], [8.331, 9.192, 17.378], [5.295, 6.881, 6.479], [5.496, 0.511, 19.824], [7.42, 0.513, 23.541], [7.092, 9.263, 21.727], [4.835, 5.71, 19.424], [6.839, 0.599, 17.989], [2.685, 2.022, 18.885], [9.86, 0.518, 23.49], [4.563, 9.27, 21.531], [8.532, 4.145, 19.272], [1.759, 3.859, 18.098], [0.729, 4.013, 22.016], [2.169, 4.012, 23.542], [4.61, 7.518, 23.489], [8.565, 5.763, 23.116], [8.497, 7.632, 19.597], [7.42, 4.013, 23.545], [1.842, 2.263, 21.728], [9.47, 2.322, 19.378], [7.191, 7.547, 18.104], [5.422, 1.979, 17.706], [7.527, 4.221, 17.225], [5.822, 9.187, 17.926], [2.17, 0.512, 23.542], [0.443, 9.293, 17.801], [6.273, 3.94, 15.758], [0.388, 0.532, 19.871], [7.092, 2.264, 21.729], [3.314, 5.762, 23.117], [3.315, 9.262, 23.116], [5.979, 4.015, 22.017], [0.815, 5.774, 18.032], [9.723, 5.81, 19.335], [9.661, 9.35, 19.395], [1.842, 9.263, 21.728], [3.525, 4.332, 18.915], [5.904, 7.5, 19.896], [8.556, 6.129, 17.573], [0.469, 3.974, 19.882], [0.317, 2.285, 17.784], [5.818, 3.963, 19.929], [5.987, 5.878, 17.786], [2.39, 1.434, 13.412], [4.539, 2.438, 19.392], [0.728, 0.513, 22.017], [8.566, 2.264, 23.118], [9.86, 4.019, 23.486], [9.814, 2.27, 21.532], [0.523, 7.598, 19.865], [7.42, 7.513, 23.542], [0.73, 7.513, 22.014], [8.565, 9.263, 23.117], [2.169, 7.512, 23.54], [9.814, 9.272, 21.53], [9.813, 5.772, 21.531], [4.554, 9.086, 19.432], [8.138, 2.215, 17.694], [8.452, 8.734, 14.701], [1.777, 7.698, 18.074], [1.842, 5.762, 21.728], [1.635, 0.552, 17.987], [5.979, 7.513, 22.016], [8.34, 0.448, 19.458], [5.979, 0.513, 22.016], [2.295, 4.16, 16.296], [7.092, 5.762, 21.73], [9.861, 7.518, 23.487], [3.54, 7.21, 18.956], [3.315, 2.262, 23.118], [4.564, 2.269, 21.534], [4.61, 4.017, 23.489], [4.61, 0.515, 23.488], [4.563, 5.772, 21.532], [8.298, 6.329, 13.504], [0.16, 2.804, 14.455], [6.957, 0.266, 15.931], [4.584, 1.553, 15.006], [2.446, 0.618, 16.284], [8.992, 4.054, 15.974], [2.084, 7.469, 16.189], [3.186, 0.324, 11.156], [1.171, 9.615, 14.76], [2.824, 9.583, 18.718], [7.841, 3.703, 13.67], [9.774, 2.25, 16.092], [4.385, 5.709, 15.433], [0.396, 5.561, 15.166], [8.601, 6.829, 11.607], [5.315, 3.279, 13.08]]}, "run_times": ["melt and quench of 2 cells with the learned potential PET-MAD, 64 runs (160 atoms): 1,938 to 5,224 s each on 4 vCPUs (AMD EPYC, Intel Xeon).", "r²SCAN relaxation, 127 runs (160 atoms): 118 to 1,087 s each on 16 vCPUs (AMD EPYC, Intel Xeon).", "HSE06 single point, 4 runs (160 atoms): 480 to 941 s each on 16 vCPUs (AMD EPYC, Intel Xeon)."]}